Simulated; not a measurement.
{"material": "GaSe-type In₂SSe (Se–In–In–S from the bottom) on GaSe-type In₂SSe (S–In–In–Se from the bottom), antiparallel", "series": ["One layer on GaSe-type In₂SSe (S–In–In–Se from the bottom), antiparallel, on a common lattice: the upper layer changes", "GaSe-type In₂SSe (Se–In–In–S from the bottom) on one layer, antiparallel, on a common lattice: the lower layer changes", "Bilayers of one compound, of GaSe's type, with a centre of inversion: the compound changes"], "method": "Plane-wave PAW DFT in VASP, with static nuclei and a dipole correction, for a free-standing stack. It's relaxed in r²SCAN+rVV10 at 380 eV and 12×12 k-points, and again in each of rev-vdW-DF2, optB86b-vdW and LDA, on that method's own lattice. The lattice is the lone layer's. HSE06-D3(BJ) gives single points on the r²SCAN+rVV10 structures, at 350 eV and 6×6 k-points. Levels are generalised Kohn–Sham ones, on the mesh and the lines of symmetry, or for HSE06 on its mesh and at the main method's edges and valleys. Spin–orbit coupling is left out unless it's named, and starts with spin were tried in r²SCAN+rVV10. Each layer's type of structure is assumed, and it may never have been made in that form. The whole upper layer is shifted along the cell's long diagonal, and at each shift only its mean place in the plane is held. Each stacking keeps its symmetry, which in the hollows is threefold. Barriers and stresses are read from a Fourier series through those energies and slopes. Real bilayers switch by moving their walls, so the barrier gives no coercive field. The FFT grids are set by hand, so that compared runs share them, and VASP warns wherever one is under its accurate size.", "definitions": "In the eclipsed stacking the facing anions lie over each other, and the hollow ones are a third and two thirds of the cell's long diagonal from it. A stacking's letters are its planes' sites from the bottom, with capitals for the anions and a space between layers. Two layers are parallel if the sites run the same way from the first plane of each to its second. The binding energy is against the layers alone on the same lattice, per area of one interface, and a spacing is between the facing planes of atoms.", "known_errors": ["Against measurements, r²SCAN+rVV10's mean absolute error, as a share of their mean, is 16% for the steps of BN's and four dichalcogenides' parallel stacks of 2 to 6 layers (chiefly Wang et al., arXiv:2108.07659, and Cao et al., arXiv:2407.20303; 14 values, mostly too low; 18% in changes between like cases, with 13 of 16 the right way; mark met); 2.8% for a BN bilayer's steps up to 1.7 GPa (arXiv:2609.30491; 5 values, mostly too high; 13% in changes between like cases, with 10 of 10 the right way; mark met); 6% for the splittings at K between the layers of WSe₂ (2 values; 36% in changes between like cases, with 1 of 1 the right way; mark met); 7% for bilayers' shear modes (10 values, mostly too low; 29% in changes between like cases, with 4 of 4 the right way; mark met); 6% for their breathing modes (7 values, mostly too low; 48% in changes between like cases, with 5 of 5 the right way; mark met); 51% for a shear wall's width in WS₂ (Weston et al., arXiv:1911.12664, who don't define it; 1 value, too high; mark missed); 0.3% for hexagonal layers' lattice constants, against their bulk crystals' (11 values, mostly too high; 2.2% in changes between like cases, with 53 of 53 the right way; mark met); 1.6% for the distances between layers' middles, against their bulk crystals' (13 values, mostly too high; 3.4% in changes between like cases, with 67 of 67 the right way; mark met). The marks are our own, and were set beforehand.", "Barriers and binding energies weren't checked against measurements. In an early sample of these bilayers, the bridge's energy differs from the RPA's by 6% (40 cases, and 30% at worst) in r²SCAN+rVV10, and by 77% (40 cases, mostly above, and 124% at worst) in HSE06-D3(BJ). Neither the RPA nor HSE06-D3(BJ) has its own spacings, on which that energy depends steeply.", "The LDA has no long-range dispersion. Its binding energies in an early sample of bilayers differ from r²SCAN+rVV10's by 34% (144 cases, mostly below, and 50% at worst).", "In an early sample, Quantum ESPRESSO differs from VASP by 7% (47 cases, mostly below, and at worst −9.9 against +1.9 mV) in the step, and 11% (56 cases, mostly below, and 18% at worst) in the bridge's energy. Each such percentage is the sum of the differences' sizes over the sum of the values'. A later case can differ by more than the sample's worst.", "A Janus layer's own step differs between the codes through Quantum ESPRESSO's potentials, which were made for PBE. In one MoSSe layer its step is 11% under VASP's with PseudoDojo's and 5% over with SG15's, while harder potentials move VASP's by under 2%.", "Band edges and gaps weren't checked against measurements. These methods' gaps, HSE06's included, are usually under a free layer's quasiparticle gap."], "layers_from_the_bottom": [{"layer": "GaSe-type In₂SSe (S–In–In–Se from the bottom)", "structure": "of GaSe's type", "r²SCAN+rVV10": {"own_lattice_constant_A": 3.93, "strain_percent": 0.0, "size_of_its_own_step_V": 0.173}}, {"layer": "GaSe-type In₂SSe (Se–In–In–S from the bottom)", "structure": "of GaSe's type", "r²SCAN+rVV10": {"own_lattice_constant_A": 3.93, "strain_percent": 0.0, "size_of_its_own_step_V": 0.173}}], "symmetry": "The pair has a centre of inversion at every shift, so no stacking has a dipole, and it isn't a sliding ferroelectric.", "lattice_constant_A": {"r²SCAN+rVV10": 3.93, "rev-vdW-DF2": 3.957, "optB86b-vdW": 3.945, "LDA": 3.877}, "binding_energy_in_the_lower_hollow_meV_per_A2": {"r²SCAN+rVV10": 14.93, "LDA": 10.0}, "stackings": {"first hollow": {"sites": "AbbA BaaB", "spacing_A": {"r²SCAN+rVV10": 3.18, "rev-vdW-DF2": 3.092, "optB86b-vdW": 3.092, "LDA": 2.975}, "upward_force_left_on_the_upper_layer_eV_per_A_per_cell": {"HSE06-D3(BJ)": -0.091}, "shear_mode_of_rigid_layers_per_cm": {"r²SCAN+rVV10": 12.5, "optB86b-vdW": 12.3, "LDA": 12.8}, "breathing_mode_of_rigid_layers_per_cm": {"r²SCAN+rVV10": 25.0, "rev-vdW-DF2": 25.3, "optB86b-vdW": 25.3, "LDA": 26.4}, "gap_eV": {"r²SCAN+rVV10": 1.66, "rev-vdW-DF2": 1.075, "rev-vdW-DF2 with spin–orbit coupling": 1.062, "optB86b-vdW": 1.154, "LDA": 1.194, "HSE06": 2.039}, "valence_and_conduction_edges_against_the_vacuum_above_eV": {"r²SCAN+rVV10": [-6.249, -4.59], "rev-vdW-DF2": [-6.181, -5.105], "rev-vdW-DF2 with spin–orbit coupling": [-6.164, -5.103], "optB86b-vdW": [-6.159, -5.006], "LDA": [-6.11, -4.916], "HSE06": [-6.494, -4.455]}, "their_places": {"r²SCAN+rVV10": ["0.19 of the way from Γ to K, with 50% and 50% on the layers from the bottom", "Γ, with 50% and 50% on the layers from the bottom"], "rev-vdW-DF2 with spin–orbit coupling": ["0.22 of the way from Γ to K, with 50% and 50% on the layers from the bottom", "Γ, with 50% and 50% on the layers from the bottom"], "HSE06": ["0.19 of the way from Γ to K, with 50% and 50% on the layers from the bottom", "Γ, with 50% and 50% on the layers from the bottom"]}}, "second hollow": {"sites": "AbbA CbbC", "energy_over_the_first_hollow_meV_per_cell": {"r²SCAN+rVV10": 3.28, "LDA": -0.74, "HSE06-D3(BJ)": -3.75}, "spacing_A": {"r²SCAN+rVV10": 3.148, "rev-vdW-DF2": 3.008, "optB86b-vdW": 3.008, "LDA": 2.855}, "upward_force_left_on_the_upper_layer_eV_per_A_per_cell": {"HSE06-D3(BJ)": -0.095}, "shear_mode_of_rigid_layers_per_cm": {"r²SCAN+rVV10": 12.7, "optB86b-vdW": 13.9, "LDA": 15.4}, "breathing_mode_of_rigid_layers_per_cm": {"r²SCAN+rVV10": 22.9, "rev-vdW-DF2": 23.2, "optB86b-vdW": 23.6, "LDA": 24.5}, "gap_eV": {"r²SCAN+rVV10": 1.639, "rev-vdW-DF2": 1.037, "rev-vdW-DF2 with spin–orbit coupling": 1.026, "optB86b-vdW": 1.116, "LDA": 1.132, "HSE06": 2.021}, "valence_and_conduction_edges_against_the_vacuum_above_eV": {"r²SCAN+rVV10": [-6.229, -4.59], "rev-vdW-DF2": [-6.144, -5.106], "rev-vdW-DF2 with spin–orbit coupling": [-6.129, -5.103], "optB86b-vdW": [-6.122, -5.006], "LDA": [-6.049, -4.918], "HSE06": [-6.474, -4.453]}, "their_places": {"r²SCAN+rVV10": ["0.22 of the way from Γ to K, with 50% and 50% on the layers from the bottom", "Γ, with 50% and 50% on the layers from the bottom"], "rev-vdW-DF2 with spin–orbit coupling": ["0.22 of the way from Γ to K, with 50% and 50% on the layers from the bottom", "Γ, with 50% and 50% on the layers from the bottom"], "HSE06": ["0.22 of the way from Γ to K, with 50% and 50% on the layers from the bottom", "Γ, with 50% and 50% on the layers from the bottom"]}}, "bridge": {"sites": "midway between the hollows", "energy_over_the_first_hollow_meV_per_cell": {"r²SCAN+rVV10": 17.68, "LDA": 17.26, "HSE06-D3(BJ)": 23.1}, "spacing_A": {"r²SCAN+rVV10": 3.286, "LDA": 3.052}, "upward_force_left_on_the_upper_layer_eV_per_A_per_cell": {"HSE06-D3(BJ)": -0.093}}, "eclipsed": {"sites": "AbbA AccA", "energy_over_the_first_hollow_meV_per_cell": {"r²SCAN+rVV10": 78.5, "LDA": 70.27, "HSE06-D3(BJ)": 121.83}, "spacing_A": {"r²SCAN+rVV10": 3.849, "rev-vdW-DF2": 3.744, "optB86b-vdW": 3.742, "LDA": 3.667}, "upward_force_left_on_the_upper_layer_eV_per_A_per_cell": {"HSE06-D3(BJ)": -0.085}}}, "sliding_between_the_hollows": {"methods_agree_on_the_lower_hollow": "no", "barrier_from_the_lower_hollow_meV_per_cell": {"r²SCAN+rVV10": 17.81, "LDA": 18.1}, "barrier_from_the_lower_hollow_meV_per_A2": {"r²SCAN+rVV10": 1.332, "LDA": 1.39}, "barrier_from_the_higher_hollow_meV_per_cell": {"r²SCAN+rVV10": 14.53, "LDA": 17.36}, "largest_shear_stress_out_of_the_lower_hollow_MPa": {"r²SCAN+rVV10": 274.0, "LDA": 342.0}}, "r²SCAN+rVV10_along_the_long_diagonal": {"shift_from_the_eclipsed_stacking_A": [0.0, 1.134, 2.269, 2.836, 3.403, 3.97, 4.538, 5.672], "energy_meV_per_cell": [78.5, 49.21, 0.0, 9.29, 17.68, 12.28, 3.28, 50.86], "spacing_A": [3.849, 3.553, 3.18, 3.239, 3.286, 3.221, 3.148, 3.565]}, "r²SCAN+rVV10_structure_in_the_first_hollow": {"cell_A": [[3.4033, -1.9649, 0.0], [3.4033, 1.9649, 0.0], [0.0, 0.0, 28.0]], "fractional_positions": {"S": "0.0000 0.0000 0.2556; 0.3333 0.3333 0.7444", "In": "0.3333 0.3333 0.2964; 0.3333 0.3333 0.3960; 0.0000 0.0000 0.6040; 0.0000 0.0000 0.7036", "Se": "0.0000 0.0000 0.4432; 0.3333 0.3333 0.5568"}}, "run_times": ["r²SCAN+rVV10 relaxation in VASP, 3 runs (4 atoms): 218 to 451 s each on 8 vCPUs (AMD EPYC, Intel Xeon).", "r²SCAN+rVV10 relaxation in VASP, 3 runs (8 atoms): 339 to 588 s each on 16 vCPUs (AMD EPYC, Intel Xeon).", "r²SCAN+rVV10 relaxation in VASP, 6 runs (8 atoms): 293 to 867 s each on 32 vCPUs (AMD EPYC, Intel Xeon).", "r²SCAN+rVV10 single point and bands in VASP, 2 runs (8 atoms): 211 to 272 s each on 32 vCPUs (AMD EPYC).", "r²SCAN+rVV10 single points in VASP, 2 runs (8 atoms): 852 to 938 s each on 16 vCPUs (AMD EPYC).", "rev-vdW-DF2 relaxation in VASP, 5 runs (4 to 8 atoms): 55 to 333 s each on 8 vCPUs (AMD EPYC, Intel Xeon).", "rev-vdW-DF2 relaxation in VASP, 5 runs (8 atoms): 307 to 779 s each on 16 vCPUs (AMD EPYC, Intel Xeon).", "rev-vdW-DF2 single point and bands in VASP, 2 runs (8 atoms): 115 to 149 s each on 16 vCPUs (AMD EPYC, Intel Xeon).", "rev-vdW-DF2 single point and bands with spin–orbit coupling in VASP, 2 runs (8 atoms): 441 to 582 s each on 32 vCPUs (AMD EPYC).", "rev-vdW-DF2 single points in VASP, 2 runs (8 atoms): 612 to 630 s each on 8 vCPUs (AMD EPYC).", "optB86b-vdW relaxation in VASP, 5 runs (4 to 8 atoms): 65 to 621 s each on 8 vCPUs (AMD EPYC, Intel Xeon).", "optB86b-vdW relaxation in VASP, 5 runs (8 atoms): 261 to 401 s each on 16 vCPUs (AMD EPYC).", "optB86b-vdW single point and bands in VASP, 2 runs (8 atoms): 125 to 137 s each on 16 vCPUs (AMD EPYC).", "optB86b-vdW single points in VASP, 2 runs (8 atoms): 548 to 646 s each on 8 vCPUs (AMD EPYC, Intel Xeon).", "LDA relaxation in VASP, 10 runs (4 to 8 atoms): 42 to 742 s each on 8 vCPUs (AMD EPYC, Intel Xeon).", "LDA single point and bands in VASP, 2 runs (8 atoms): 64 to 156 s each on 16 vCPUs (AMD EPYC, Intel Xeon).", "LDA single points in VASP, 2 runs (8 atoms): 324 to 433 s each on 8 vCPUs (AMD EPYC).", "HSE06-D3(BJ) single point in VASP, 4 runs (8 atoms): 484 to 1,112 s each on 32 vCPUs (AMD EPYC).", "r²SCAN+rVV10 single points with spin in VASP, 2 runs (8 atoms): 484 to 727 s each on 16 vCPUs (AMD EPYC).", "r²SCAN+rVV10 single points of the layers, together and alone, in VASP, 2 runs (8 atoms): 378 to 492 s each on 16 vCPUs (AMD EPYC, Intel Xeon)."]}